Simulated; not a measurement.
{"formula": "CaHfO3", "space_group": "P4mm", "property": "elastic stiffness", "method": {"name": "r²SCAN, from the stresses under strains of about 1% with the atoms relaxed, at 0 K", "program": "dft", "known_error": "In our tests of r²SCAN on semiconductors and insulators without moments, the bulk modulus was typically 6% from the measured one (167 crystals), and the shear modulus 4%, mostly too high (57)."}, "notes": ["The constants are the independent ones, in Voigt's notation, with x along a and y in the plane of a and b.", "The first three moduli are a polycrystal's, as Hill's means of Reuss's and Voigt's bounds, and they give the sound speeds and the Debye temperature. The hydrostatic bulk modulus is a single crystal's, in the limit of zero pressure. The minimum conductivity is Cahill's estimate of what vibrations alone would carry in the same solid fully disordered, at high temperature, and isn't the crystal's.", "An elastically stable crystal can still have unstable vibrations.", "The values leave out spin–orbit coupling.", "The remaining notes are on the crystal's structure and ground state.", "The gap in r²SCAN is typically 20 to 30% too narrow, by our tests."], "caution": "Some of these results are doubtful; see the notes after them.", "structure": {"cell": {"a": 4.041, "c": 4.233}, "sites": [["Ca", "1a", 0, 0, 0], ["Hf", "1b", 0.5, 0.5, 0.6009], ["O", "1b", 0.5, 0.5, 0.136], ["O", "2c", 0.5, 0, 0.6801]], "relaxed_in": "r²SCAN", "starting_structure": "a guess, made by putting other elements into a known structure and scaling its cell"}, "values": {"bulk_modulus_GPa": 142, "shear_modulus_GPa": 36.9, "young_modulus_GPa": 102, "poisson_ratio": 0.38, "elastically_stable": true, "elastic_constants_GPa": {"C11": 282, "C12": 70.4, "C13": 102, "C33": 181, "C44": 10.7, "C66": 81.5}, "density_g_per_cm3": 6.4, "hydrostatic_bulk_modulus_GPa": 140, "bulk_modulus_bounds_GPa": [140, 144], "shear_modulus_bounds_GPa": [21.8, 51.9], "universal_anisotropy_index": 7.0, "bulk_over_shear_modulus": 3.85, "young_moduli_along_x_y_z_GPa": [224, 224, 122], "linear_compressibilities_along_x_y_z_per_TPa": [1.84, 1.84, 3.45], "longitudinal_sound_speed_km_per_s": 5.46, "transverse_sound_speed_km_per_s": 2.4, "mean_sound_speed_km_per_s": 2.71, "debye_temperature_K": 336, "minimum_lattice_thermal_conductivity_W_per_m_K": 0.99}, "ground_state": {"method": "r²SCAN", "program": "dft", "energy_above_hull_meV_per_atom": 131, "magnetic_order": "none"}, "notes_on_the_results": {"notes": ["The crystal is so anisotropic that its polycrystal's shear modulus, and what follows from that, is only a rough guide.", "The remaining notes are on the crystal's structure and ground state.", "The crystal's relaxation moved far from the starting structure.", "The crystal lies 131 meV per atom above another structure of this formula, one from the Materials Project in space group Pnma."]}, "run_times": {"this_property": ["r²SCAN relaxation in a fixed cell for the elastic constants, 5 runs (5 atoms, 250 k-points): from 5 s (1 step) to 17 s (5 steps) on 4 vCPUs (AMD EPYC), summing to 67 s."]}}